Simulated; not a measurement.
{"formula": "HfRuGa2", "space_group": "P2_1/m", "property": "optical response and colour of a metal", "method": {"name": "r²SCAN", "program": "dft", "known_error": "In our tests on 21 metals, its reflectance near 633 nm missed the measured one by 4 percentage points in the median, but by 19 to 28 in copper, TiN and AuAl₂, and in an earlier test by 38 in VN."}, "notes": ["The spectrum is that of independent particles, without local fields or spin–orbit coupling. The free electrons' damping isn't calculated, but taken as 0.1 eV. The transitions between bands are smeared by 0.1 eV, and their lifetimes, which would smooth peaks and dips, are left out.", "A reflectance is a flat surface's at normal incidence, and the colour is that of its mirror reflection in daylight. They and ε are means over polarisations. The film is free-standing and has that mean ε, and the sunlight is AM1.5G. The sphere is far smaller than the wavelength, and a value for a range is a mean over photon energy.", "The lowest plasmon is taken as the first energy at which ε₁ rises through zero with an ε₂ under 2, or under 5 if that zero is sharp. The strongest peak of energy loss can lie far higher. Over 8 eV ε₁ often grazes zero, so the plasmon can be many eV wide, and another zero could have counted. Its energy hasn't been tested against measurement."], "structure": {"cell": {"a": 4.334, "b": 6.077, "c": 5.223, "beta": 109.49}, "sites": [["Hf", "2e", 0.0618, 0.25, 0.1556], ["Ru", "2e", 0.859, 0.25, 0.6051], ["Ga", "4f", 0.4097, 0.0459, 0.7398]], "relaxed_in": "r²SCAN", "starting_structure": "a calculated one from the Alexandria database"}, "values": {"unscreened_plasma_energy_of_free_electrons_eV": 3.85, "least_unscreened_plasma_energy_over_polarisations_eV": 2.7, "polarisation_of_plasmon_and_onset": "in the direction in which the crystal conducts best", "lowest_plasmon_eV": 18.31, "interband_onset_eV": null, "reflectance_percent": {"450 nm": 48, "550 nm": 50, "633 nm": 50, "650 nm": 52}, "permittivity_at_633_nm": {"ε1": 3.7, "ε2": 20}, "interband_ε2": {"0.5 eV": 35, "0.75 eV": 32, "1 eV": 35, "1.25 eV": 26, "1.5 eV": 25, "2 eV": 19, "3 eV": 16, "5 eV": 11}, "colour_CIELAB": {"L*": 76, "a*": -1, "b*": 2, "C*": 2}, "sunlight_absorbed_by_an_opaque_piece_percent": 45, "daylight_through_a_10_nm_film_percent": 23, "width_of_hyperbolic_range_eV": 0.0, "absorption_of_a_small_sphere_in_water_um2_per_um3": {"400 to 700 nm": 13, "700 to 1350 nm": 5.0}, "mean_interband_ε2_from_800_to_2500_nm": 31}, "ground_state": {"method": "r²SCAN", "program": "dft", "energy_above_hull_meV_per_atom": 82, "magnetic_order": "none"}, "notes_on_the_results": {"notes": ["The free electrons' plasma energy is 3.85 eV (4.5 nearly perpendicular to the ab plane, 4.1 at 8° from a and 2.7 along b). The plasmon is given for light polarised in the direction in which the crystal conducts best. That polarisation's ε₁ first rises through zero at 0.89 eV, but with an ε₂ of 21 that is too damped to count as a plasmon. The lowest zero that is sharp, or has little loss, is the plasmon at 18.31 eV.", "For light polarised in the direction in which the crystal conducts best, the ε₂ of the transitions between bands is already over 1 at 0.3 eV, the lowest energy that is looked at, so no onset is given. A clear window, in which it stays under 1 just above the plasmon, is looked for only where the plasmon lies under 5 eV.", "At 633 nm, depending on the polarisation, the reflectance runs from 45 to 54%, a contrast of 9 points.", "The absorption of a small sphere of it in water has no strong, clear peak between 0.5 and 5 eV, but rises to 45 μm² per μm³ by 5 eV. The sphere's plasmon needs ε₁ near −3.5 and a small ε₂.", "From 2.64 eV to 5.76 eV, ε₁ is negative for one polarisation and positive for another, and that is the widest of several such stretches. But to count as hyperbolic it has to be larger in size than ε₂ in both, and no such range is 0.05 eV wide. Within that stretch it comes nearest at 3.92 eV, where ε is −3.0 + 14i perpendicular to the ab plane and 3.2 + 14i along a."]}, "run_times": {"this_property": ["r²SCAN single point with independent-particle optics (8 atoms, 448 k-points, 130 bands, k·p interpolation between the k-points): 7.0 min on 4 vCPUs (Intel Xeon)."]}}